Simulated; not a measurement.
{"formula": "MoAs2O7", "space_group": "P2_1/c", "property": "electric field gradients and quadrupole couplings", "method": {"name": "r²SCAN+U+rVV10 (U = 2.7 eV on Mo)", "program": "dft", "known_error": "In our tests on 74 crystals, none a known magnet or with a U, 83 quadrupole couplings lay typically 10% from the measured ones, but small ones can be far off, and in four salts with nearly degenerate d orbitals Fe's Mössbauer splittings were mostly 1.6 to 3 times too large."}, "notes": ["The gradients are for atoms at rest. Vzz is the tensor's principal value of largest size. A coupling is the size of eQVzz/h, for the isotope's tabulated quadrupole moment Q (Stone, IAEA, INDC(NDS)-0833, 2021). A site's number counts its element's sites in the structure's order.", "The remaining notes are on the crystal's structure and ground state.", "In our tests on oxides, the gap in r²SCAN with a U missed measured ones by 0.5 eV on average, and was about as often too wide as too narrow."], "values": {"sites": {"Mo": {"Vzz_1e21_V_per_m2": -9.36, "asymmetry": 0.19, "isotope": "95Mo", "quadrupole_coupling_size_MHz": 4.98, "highest_NQR_line_MHz": 1.48}, "As1": {"Vzz_1e21_V_per_m2": -2.09, "asymmetry": 0.65, "Vzz_axis": "at 35° to its shortest bond (to O)", "isotope": "75As", "quadrupole_coupling_size_MHz": 15.7, "highest_NQR_line_MHz": 8.38}, "As2": {"Vzz_1e21_V_per_m2": -29.3, "asymmetry": 0.29, "Vzz_axis": "at 50° to its shortest bond (to O)", "isotope": "75As", "quadrupole_coupling_size_MHz": 220, "highest_NQR_line_MHz": 112}, "O1": {"Vzz_1e21_V_per_m2": 5.4, "asymmetry": 0.09, "isotope": "17O", "quadrupole_coupling_size_MHz": 3.34, "highest_NQR_line_MHz": 1.0}, "O2": {"Vzz_1e21_V_per_m2": 13.5, "asymmetry": 0.5, "isotope": "17O", "quadrupole_coupling_size_MHz": 8.34, "highest_NQR_line_MHz": 2.39}, "O3": {"Vzz_1e21_V_per_m2": 13.2, "asymmetry": 0.4, "isotope": "17O", "quadrupole_coupling_size_MHz": 8.2, "highest_NQR_line_MHz": 2.39}, "O4": {"Vzz_1e21_V_per_m2": 4.95, "asymmetry": 0.23, "isotope": "17O", "quadrupole_coupling_size_MHz": 3.06, "highest_NQR_line_MHz": 0.909}, "O5": {"Vzz_1e21_V_per_m2": 13.4, "asymmetry": 0.34, "isotope": "17O", "quadrupole_coupling_size_MHz": 8.3, "highest_NQR_line_MHz": 2.44}, "O6": {"Vzz_1e21_V_per_m2": 12.0, "asymmetry": 0.44, "isotope": "17O", "quadrupole_coupling_size_MHz": 7.46, "highest_NQR_line_MHz": 2.16}, "O7": {"Vzz_1e21_V_per_m2": 15.7, "asymmetry": 0.41, "isotope": "17O", "quadrupole_coupling_size_MHz": 9.75, "highest_NQR_line_MHz": 2.84}}}, "structure": {"cell": {"a": 7.682, "b": 4.54, "c": 16.697, "beta": 107.09}, "sites": [["Mo", "4e", 0.0652, -0.0001, 0.4007], ["As", "4e", 0.2347, 0.5397, 0.5582], ["As", "4e", 0.3974, 0.5544, 0.2864], ["O", "4e", 0.016, 0.2194, 0.6835], ["O", "4e", 0.0988, 0.2414, 0.525], ["O", "4e", 0.1585, 0.7469, 0.6254], ["O", "4e", 0.2164, 0.2263, 0.3763], ["O", "4e", 0.2516, 0.745, 0.4766], ["O", "4e", 0.4423, 0.1829, 0.2666], ["O", "4e", 0.4446, 0.0915, 0.106]], "relaxed_in": "r²SCAN+U+rVV10 (U = 2.7 eV on Mo)", "starting_structure": "a measured one from the Crystallography Open Database"}, "ground_state": {"method": "r²SCAN+U+rVV10", "program": "dft", "energy_above_hull_meV_per_atom": 30, "magnetic_order": "none"}, "notes_on_the_results": {"notes": ["By Löwdin's projections, As1's p orbital along the axis of Vzz holds 0.66 electrons, and the two across it 0.64 each on average; As2's p orbital along the axis of Vzz holds 0.91 electrons, and the two across it 0.54 each on average. These counts move charge from anions to cations, so they compare only between sites with like neighbours, and to about 0.03 electron. In our tests such counts followed large changes of a gradient, but not always those of about 10%.", "The remaining notes are on the crystal's structure and ground state.", "An estimate puts this formula's other structure higher. It rests on a stored DFT result in the DFT code's r²SCAN+U, shifted by a fit to the scale of the DFT code's r²SCAN+U+rVV10. Only the shift depends on a structure that a learned potential relaxed."]}, "run_times": {"this_property": ["r²SCAN+U+rVV10 single point with electric field gradients (40 atoms, 70 k-points): 33 s on 16 vCPUs (AMD EPYC).", "r²SCAN+U+rVV10 single point (40 atoms, 70 k-points): 49 s on 16 vCPUs (Intel Xeon).", "Together these used 22 vCPU-minutes."]}}